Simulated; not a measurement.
{"formula": "CsCo2PaO6", "space_group": "Cmcm", "property": "Bader charges", "method": {"name": "r²SCAN+U (U = 2.3 eV on Co), with Bader's analysis of the density", "program": "our DFT code", "known_error": "In our tests on over 100 crystals, our DFT code's and VASP's mean charges of an element differed by 0.01 e in the median, and by about 0.3 e at most, in perchlorates, where our DFT code's match a calculation with all the electrons."}, "notes": ["A Bader charge is not an oxidation state: in a salt it's usually smaller, and in an alloy it also counts how the atoms share the space.", "Our own script averages the atoms' charges, and gives any maximum of the density on a bond between two like atoms of a non-metal or metalloid to those atoms.", "The values leave out spin–orbit coupling.", "The remaining notes are on the crystal's structure and ground state.", "Few compounds of Pa have been made, so a missing competing phase is likelier than usual.", "In our tests on oxides, the gap in r²SCAN with a U missed measured ones by 0.5 eV on average, and was about as often too wide as too narrow.", "With spin–orbit coupling a gap in r²SCAN+U is usually too narrow, so it needn't be nearer the real one than the gap without.", "r²SCAN+U can choose the wrong magnetic order, or give one to a crystal that really has none."], "caution": "The crystal's structure or ground state is in some doubt; see the notes after the results.", "structure": {"cell": {"a": 8.658, "b": 11.894, "c": 6.948}, "sites": [["Cs", "4c", 0, 0.1062, 0.25], ["Co", "8g", 0.1612, 0.3845, 0.25], ["Pa", "4c", 0, 0.6637, 0.25], ["O", "8f", 0, 0.3424, 0.066], ["O", "8g", 0.1762, 0.5343, 0.25], ["O", "8g", 0.1777, 0.7922, 0.25]], "relaxed_in": "r²SCAN+U (U = 2.3 eV on Co)", "starting_structure": "a calculated one from the Alexandria database"}, "values": {"mean_charges_e": {"Cs": 0.88, "Co": 1.62, "Pa": 3.03, "O": -1.19}, "mean_basin_volumes_Å3": {"Cs": 38.7, "Co": 10.8, "Pa": 16.0, "O": 17.1}}, "ground_state": {"method": "r²SCAN+U", "program": "our DFT code", "energy_above_hull_meV_per_atom": 123, "magnetic_order": "antiferromagnetic"}, "notes_on_the_results": {"notes": ["The remaining notes are on the crystal's structure and ground state.", "The ground state's band edges weren't searched for again with spin–orbit coupling, so its gap with that may be too wide."]}, "run_times": {"this_property": ["Our DFT code, r²SCAN+U single point with Bader charges (40 atoms, 96 k-points, spin-polarised): 2.5 min on 16 vCPUs (Intel Xeon)."]}}